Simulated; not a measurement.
{"formula": "MnInSn2Se5", "space_group": "Cmc2_1", "property": "band gap", "method": {"name": "HSE06, without phonons or spin–orbit coupling", "program": "dft", "known_error": "In our tests HSE06 and r²SCAN disagreed on which magnets are half-metals, as on Co₂MnSi and Co₂FeSi, and we have no test of one spin's gap against measurement."}, "notes": ["HSE06 exaggerates a metal's splitting of the spins, and can make a half-metal of one that really has no such gap, or no moments.", "The calculation keeps the crystal's symmetry, so it could miss a gap that needs orbitals or charges to order, or atoms to pair.", "The remaining notes are on the crystal's structure and ground state.", "Without a U, r²SCAN+rVV10 can turn an insulating sulfide or selenide with moments into a metal, as r²SCAN did GaV₄S₈ in our tests, though most such metals had no gap in HSE06 either.", "r²SCAN+rVV10 can give a metal moments that are too large, or that the real one lacks, and can choose the wrong order."], "values": {"band_gap_eV": 0.0, "gap_of_one_spin_eV": 1.66}, "structure": {"cell": {"a": 3.887, "b": 19.198, "c": 12.752}, "sites": [["Mn", "4a", 0, 0.2254, 0], ["In", "4a", 0, 0.4279, 0.4377], ["Sn", "4a", 0, 0.0987, 0.2608], ["Sn", "4a", 0, 0.1367, 0.6375], ["Se", "4a", 0, 0.0354, 0.0564], ["Se", "4a", 0, 0.2846, 0.6318], ["Se", "4a", 0, 0.3002, 0.3717], ["Se", "4a", 0, 0.3592, 0.9887], ["Se", "4a", 0, 0.4966, 0.2643]], "relaxed_in": "r²SCAN+rVV10", "starting_structure": "a calculated one from the Alexandria database"}, "ground_state": {"method": "r²SCAN+rVV10", "program": "dft", "energy_above_hull_meV_per_atom": 69, "band_gap_eV": 0.0, "band_gap_with_spin_orbit_eV": 0.0, "magnetic_order": "ferromagnetic"}, "notes_on_the_results": {"notes": ["The valence and conduction bands overlap, by at least 0.48 eV.", "It is a half-metal in HSE06: the minority spin has a gap of 1.66 eV, with the Fermi level about 0.1 eV above the gap's lower edge.", "In r²SCAN+rVV10 it isn't a half-metal."]}, "run_times": {"this_property": ["HSE06 single point with band energies, 2 runs (18 atoms, 60 k-points, bands at 7 k-points, spin-polarised): 2.8 to 3.1 min each on 32 vCPUs (AMD EPYC).", "PBEsol+U single point, 2 runs (18 atoms, 10 k-points, spin-polarised): 22 to 26 s each on 4 vCPUs (AMD EPYC).", "PBEsol+U search for the lowest filling of the orbitals (18 atoms, 10 k-points, spin-polarised, light settings): 44 s on 4 vCPUs (AMD EPYC).", "Together these used 3.2 vCPU-hours."]}}